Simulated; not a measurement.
{"formula": "MgRu6As4", "space_group": "P-6m2", "property": "Bader charges", "method": {"name": "r²SCAN, with Bader's analysis of the density", "program": "our DFT code", "known_error": "In our tests on over 100 crystals, our DFT code's and VASP's mean charges of an element differed by 0.01 e in the median, and by about 0.3 e at most, in perchlorates, where our DFT code's match a calculation with all the electrons."}, "notes": ["Sites are numbered by element in the order of the structure's list, and are given only where an element's atoms differ by 0.05 e or more.", "A Bader charge is not an oxidation state: in a salt it's usually smaller, and in an alloy it also counts how the atoms share the space.", "Our own script averages the atoms' charges, and gives any maximum of the density on a bond between two like atoms of a non-metal or metalloid to those atoms.", "Electrons between the atoms, as in an electride, count as an atom's unless the density has a maximum there."], "structure": {"cell": {"a": 7.212, "c": 3.665}, "sites": [["Mg", "1a", 0, 0, 0], ["Ru", "3j", 0.5382, 0.4618, 0], ["Ru", "3k", 0.1972, 0.8028, 0.5], ["As", "1c", "1/3", "2/3", 0], ["As", "3k", 0.8146, 0.1854, 0.5]], "relaxed_in": "r²SCAN", "starting_structure": "a calculated one from the Alexandria database"}, "values": {"mean_charges_e": {"Mg": 1.65, "Ru": -0.12, "As": -0.24}, "charges_of_unlike_sites_e": {"Ru1": 0.03, "Ru2": -0.26, "As1": -0.06, "As2": -0.3}, "mean_basin_volumes_Å3": {"Mg": 6.2, "Ru": 16.0, "As": 15.6}}, "ground_state": {"method": "r²SCAN", "program": "our DFT code", "energy_above_hull_meV_per_atom": 63, "magnetic_order": "none"}, "run_times": {"this_property": ["Our DFT code, r²SCAN single point with Bader charges (11 atoms, 686 k-points): 72 s on 4 vCPUs (Intel Xeon)."]}}